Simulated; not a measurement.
{"formula": "MgAg6Sb", "space_group": "P4/mmm", "property": "optical response and colour of a metal", "method": {"name": "r²SCAN", "program": "dft", "known_error": "In our tests on 21 metals, its reflectance near 633 nm missed the measured one by 4 percentage points in the median, but by 19 to 28 in copper, TiN and AuAl₂, and in an earlier test by 38 in VN."}, "notes": ["The spectrum is that of independent particles, without local fields or spin–orbit coupling. The free electrons' damping isn't calculated, but taken as 0.1 eV. The transitions between bands are smeared by 0.1 eV, and their lifetimes, which would smooth peaks and dips, are left out.", "A reflectance is a flat surface's at normal incidence, and the colour is that of its mirror reflection in daylight. They and ε are means over polarisations. The film is free-standing and has that mean ε, and the sunlight is AM1.5G. The sphere is far smaller than the wavelength, and a value for a range is a mean over photon energy.", "r²SCAN puts the filled d bands of Ag too high, so any transitions from them begin too low, in a true metal by some tenths of an eV.", "The lowest plasmon is taken as the first energy at which ε₁ rises through zero with an ε₂ under 2, or under 5 if that zero is sharp. The strongest peak of energy loss can lie far higher. Over 8 eV ε₁ often grazes zero, so the plasmon can be many eV wide, and another zero could have counted. Its energy hasn't been tested against measurement."], "values": {"unscreened_plasma_energy_of_free_electrons_eV": 6.24, "least_unscreened_plasma_energy_over_polarisations_eV": 6.18, "polarisation_of_plasmon_and_onset": "none, as they are those of the mean ε", "lowest_plasmon_eV": 8.88, "interband_onset_eV": null, "reflectance_percent": {"450 nm": 62, "550 nm": 65, "633 nm": 70, "650 nm": 70}, "permittivity_at_633_nm": {"ε1": -13, "ε2": 14}, "interband_ε2": {"0.5 eV": 71, "0.75 eV": 48, "1 eV": 40, "1.25 eV": 31, "1.5 eV": 19, "2 eV": 14, "3 eV": 8.0, "5 eV": 4.3}, "plasmonic_quality_−ε1/ε2_at_633_nm": 0.91, "colour_CIELAB": {"L*": 85, "a*": 2, "b*": 3, "C*": 4}, "sunlight_absorbed_by_an_opaque_piece_percent": 27, "daylight_through_a_10_nm_film_percent": 29, "width_of_hyperbolic_range_eV": 0.0, "absorption_of_a_small_sphere_in_water_um2_per_um3": {"400 to 700 nm": 19, "700 to 1350 nm": 3.5}, "mean_interband_ε2_from_800_to_2500_nm": 40}, "structure": {"cell": {"a": 5.898, "c": 4.239}, "sites": [["Mg", "1a", 0, 0, 0], ["Ag", "2f", 0, 0.5, 0], ["Ag", "4k", 0.2426, 0.2426, 0.5], ["Sb", "1c", 0.5, 0.5, 0]], "relaxed_in": "r²SCAN", "starting_structure": "a calculated one from the Alexandria database"}, "ground_state": {"method": "r²SCAN", "program": "dft", "energy_above_hull_meV_per_atom": 85, "magnetic_order": "none"}, "notes_on_the_results": {"notes": ["The free electrons' plasma energy is 6.24 eV (6.2 across c and 6.4 along c). With the transitions between bands, the lowest plasmon lies at 8.88 eV, where the mean ε₁ rises through zero and ε₂, with the free electrons' part, is 1.8.", "The mean ε₂ of the transitions between bands is already over 1 at 0.3 eV, the lowest energy that is looked at, so no onset is given. A clear window, in which it stays under 1 just above the plasmon, is looked for only where the plasmon lies under 5 eV.", "At 633 nm, by axis, ε is −16 + 16i across c and −8.0 + 11i along c. Depending on the polarisation, it reflects 73% across c and 63% along c, a contrast of 10 points.", "The absorption of a small sphere of it in water has no strong, clear peak between 0.5 and 5 eV, but rises to 104 μm² per μm³ by 5 eV. The sphere's plasmon needs ε₁ near −3.5 and a small ε₂."]}, "run_times": {"this_property": ["r²SCAN single point with independent-particle optics (8 atoms, 432 k-points, 115 bands, k·p interpolation between the k-points): 83 s on 4 vCPUs (AMD EPYC)."]}}